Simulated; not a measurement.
{"formula": "Sr2InGa3Al4", "space_group": "P-4m2", "property": "optical response and colour of a metal", "method": {"name": "r²SCAN", "program": "dft", "known_error": "In our tests on 21 metals, its reflectance near 633 nm missed the measured one by 4 percentage points in the median, but by 19 to 28 in copper, TiN and AuAl₂, and in an earlier test by 38 in VN."}, "notes": ["The spectrum is that of independent particles, without local fields or spin–orbit coupling. The free electrons' damping isn't calculated, but taken as 0.1 eV. The transitions between bands are smeared by 0.1 eV, and their lifetimes, which would smooth peaks and dips, are left out.", "A reflectance is a flat surface's at normal incidence, and the colour is that of its mirror reflection in daylight. They and ε are means over polarisations. The film is free-standing and has that mean ε, and the sunlight is AM1.5G. The sphere is far smaller than the wavelength, and a value for a range is a mean over photon energy.", "The lowest plasmon is taken as the first energy at which ε₁ rises through zero with an ε₂ under 2, or under 5 if that zero is sharp. The strongest peak of energy loss can lie far higher. Over 8 eV ε₁ often grazes zero, so the plasmon can be many eV wide, and another zero could have counted. Its energy hasn't been tested against measurement."], "values": {"unscreened_plasma_energy_of_free_electrons_eV": 4.24, "least_unscreened_plasma_energy_over_polarisations_eV": 1.67, "polarisation_of_plasmon_and_onset": "across c", "lowest_plasmon_eV": 12.63, "interband_onset_eV": null, "reflectance_percent": {"450 nm": 64, "550 nm": 58, "633 nm": 58, "650 nm": 57}, "permittivity_at_633_nm": {"ε1": 5.8, "ε2": 31}, "interband_ε2": {"0.5 eV": 38, "0.75 eV": 23, "1 eV": 20, "1.25 eV": 20, "1.5 eV": 22, "2 eV": 30, "3 eV": 23, "5 eV": 4.2}, "colour_CIELAB": {"L*": 81, "a*": 2, "b*": -4, "C*": 5}, "sunlight_absorbed_by_an_opaque_piece_percent": 40, "daylight_through_a_10_nm_film_percent": 15, "width_of_hyperbolic_range_eV": 0.16, "absorption_of_a_small_sphere_in_water_um2_per_um3": {"400 to 700 nm": 9.3, "700 to 1350 nm": 4.9}, "mean_interband_ε2_from_800_to_2500_nm": 23}, "structure": {"cell": {"a": 4.492, "c": 11.004}, "sites": [["Sr", "2g", 0, 0.5, 0.2535], ["In", "1a", 0, 0, 0], ["Ga", "1b", 0.5, 0.5, 0], ["Ga", "2g", 0, 0.5, 0.63], ["Al", "1c", 0.5, 0.5, 0.5], ["Al", "1d", 0, 0, 0.5], ["Al", "2g", 0, 0.5, 0.8606]], "relaxed_in": "r²SCAN", "starting_structure": "a calculated one from the Alexandria database"}, "ground_state": {"method": "r²SCAN", "program": "dft", "energy_above_hull_meV_per_atom": 45, "magnetic_order": "none"}, "notes_on_the_results": {"notes": ["The free electrons' plasma energy is 4.24 eV (5.1 across c and 1.7 along c). The plasmon is given for light polarised across c, where the crystal conducts best. That polarisation's ε₁ first rises through zero at 1.49 eV, but with an ε₂ of 19 that is too damped to count as a plasmon. The lowest zero that is sharp, or has little loss, is the plasmon at 12.63 eV.", "Up to 8 eV, the mean ε₂ of the transitions between bands has a local peak of 30 at 2.0 eV. For light polarised across c, the ε₂ of the transitions between bands is already over 1 at 0.3 eV, the lowest energy that is looked at, so no onset is given. A clear window, in which it stays under 1 just above the plasmon, is looked for only where the plasmon lies under 5 eV.", "At 633 nm, depending on the polarisation, it reflects 57% across c and 59% along c, a contrast of 2 points.", "The absorption of a small sphere of it in water has no strong, clear peak between 0.5 and 5 eV, but rises to 86 μm² per μm³ by 5 eV. The sphere's plasmon needs ε₁ near −3.5 and a small ε₂.", "From 0.39 eV to 0.55 eV the crystal is hyperbolic: ε₁ is negative for one polarisation and positive for another, and in both larger in size than ε₂. The loss matters least at 0.46 eV, where ε is −145 + 80i across c and 31 + 21i along c. Its lower end is set by the positive ε₁, and just beyond it ε is 20 + 21i along c. Its upper end is set by the positive ε₁, and just beyond it ε is 32 + 34i along c."]}, "run_times": {"this_property": ["r²SCAN single point with independent-particle optics (10 atoms, 256 k-points, 128-point k-mesh for the optics, 116 bands, k·p interpolation between the k-points): 82 s on 4 vCPUs (AMD EPYC)."]}}